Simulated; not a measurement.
{"formula": "PuF3", "space_group": "P6_3/mmc", "property": "magnetic ground state among collinear orders", "method": {"name": "r²SCAN", "program": "dft", "known_error": "On compounds of Ce, Yb and the actinides in our tests, it told rightly whether a magnet has a net moment or is an antiferromagnet in 29 of 41, and gave moments to 30 of 43 that have no magnetic order."}, "notes": ["The moments are spins alone, and a site's is that within a sphere whose radius is about 0.4 of its atom's shortest bond.", "The values with spin–orbit coupling rest on a further run, with no atom moved and the spins started along c. All the others leave it out.", "A real form can lie above another if it is made at high pressure or temperature. DFT can also misrank two forms, as r²SCAN puts rutile above anatase, and hcp Co above bcc.", "A partly filled 5f shell has several states in r²SCAN, and a calculation can end in one that is up to 0.1 eV per atom above the lowest, with another gap and another ranking of the magnetic orders.", "The moments on plutonium are the spins alone, without the orbital moment, which opposes the spin and is usually as large or larger. The real moments on plutonium, and their order, may be quite different, or they may vanish. With five 5f electrons plutonium's real moment is about 1 μB at most, and with six it is zero, so a larger spin here doesn't mean a larger real moment.", "r²SCAN puts the filled 5f levels of plutonium too high and the empty ones too low, so the real gap may be much wider than r²SCAN's, as it was by 1.5 to 2 eV in our tests of three dioxides.", "With spin–orbit coupling a gap in r²SCAN is usually too narrow, so it needn't be nearer the real one than the gap without."], "caution": "Some of these results are doubtful; see the notes after them.", "values": {"magnetic_order": "ferromagnetic", "kind_of_order_is_decided_in_this_method": false, "net_moment_μB_per_formula_unit": 5.0, "magnetisation_T": 1.12, "site_moments_μB": {"Pu": 4.47}, "with_spin_orbit": {"sizes_of_spin_moments_μB": {"Pu": 4.31}, "net_spin_moment_μB_per_formula_unit": 4.85}, "without_it_on_the_same_k_points": {"sizes_of_spin_moments_μB": {"Pu": 4.47}, "net_spin_moment_μB_per_formula_unit": 5.0}, "list_of_orders": [{"order": "parallel spins", "energy_meV_per_magnetic_atom": 0}, {"order": "spins opposed in none of the Pu–Pu pairs at 4.10 Å, half at 4.30 Å and half at 5.94 Å", "energy_meV_per_magnetic_atom": 0.4}, {"order": "spins opposed in none of the Pu–Pu pairs at 4.10 Å, all at 4.30 Å and all at 5.94 Å", "energy_meV_per_magnetic_atom": 1.0}, {"order": "spins opposed in 2/3 of the Pu–Pu pairs at 4.10 Å, half at 4.30 Å and half at 5.94 Å", "energy_meV_per_magnetic_atom": 3.2}]}, "structure": {"cell": {"a": 4.103, "c": 7.166}, "sites": [["Pu", "2c", "1/3", "2/3", 0.25], ["F", "2b", 0, 0, 0.25], ["F", "4f", "1/3", "2/3", 0.579]], "relaxed_in": "r²SCAN", "starting_structure": "a calculated one from the Materials Project"}, "ground_state": {"method": "r²SCAN", "program": "dft", "energy_above_hull_meV_per_atom": 15}, "notes_on_the_results": {"notes": ["By their coarse meshes of k-points, the list's energies can be several meV off.", "The crystal lies 15 meV per atom above another structure of this formula, one built by analogy with a form of NdF₃, in space group P-3c1.", "The magnetic order is undecided, since the lowest states are too close to rank with confidence. One of them has opposed spins and no net moment, and the values are for another.", "This is the lowest state found from seven collinear starts. The list's distances and energies, per Pu, are from rougher runs with fewer k-points, on the structure relaxed from parallel spins. With the full k-points, and relaxed only where that promised a gain, the best other state lies 0.4 meV per Pu higher. In the rougher runs, an opposed order at +1.0 meV per Pu has a gap in r²SCAN that is 0.08 eV wider than parallel spins'. The list leaves out further states, from +3.5 up."]}}